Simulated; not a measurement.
{"series": "on hydroxylated α-Al₂O₃(0001), with 15.3 bridging OH per nm²: first AlL₃ binds at O–H and loses L as HL; and in this step O₃ enters the grafted atom's bond to L", "what_changes": "the ligand L", "about": "These values are gathered from the members' own records, and the series may have further members that aren't given here. A pair of members is compared in the methods that have both. The methods disagree on it if two put it in opposite orders, each by more than any stated margin, and it's otherwise too close to tell if one is within that margin. Signs are counted likewise. A percentage is null where the mean size is within the margin. Agreement between methods doesn't show that they're right.", "quantities": [{"quantity": "the adsorption energy, in eV", "methods_and_checks": ["Plane-wave PAW DFT on slabs in the DFT code, with no zero-point terms. A learned potential proposed the structures, r²SCAN+rVV10 converged them, and any other method is a single point on those. This sort of step hasn't been checked against measurements. Where 17 of our saddles' energies from the gas were set against experiments, mostly for small molecules on silicon and metals, r²SCAN+rVV10 was off by 0.38 eV on average (70% of their mean size), and too low in 16. On the same structures the error was 0.30 eV (55%) in rev-vdW-DF2, 0.28 eV (51%) in RPBE. RPBE has no dispersion term, so can put a state that dispersion binds, as it does a large adsorbed molecule, far too high. The methods' agreement is therefore also counted without it."], "members": [{"member": "Et", "note": "Its own record lists a doubt. In its adsorbed state the surface is already a radical, so the gas has begun to react.", "r²SCAN+rVV10": -1.8, "HSE06-D3(BJ)": -1.48, "rev-vdW-DF2": -1.32, "RPBE": -0.71, "ωB97M-V": -1.59}, {"member": "Me", "note": "Its own record lists a doubt. In its adsorbed state the surface is already a radical, so the gas has begun to react. The program warned of one of its states in rev-vdW-DF2 and RPBE.", "r²SCAN+rVV10": -1.6, "HSE06-D3(BJ)": -1.31, "rev-vdW-DF2": -1.12, "RPBE": -0.45, "ωB97M-V": -1.4}], "agreement": {"margin": 0.03, "all methods but RPBE": {"on_each_member's_sign": {"agree": 2, "disagree": 0}, "on_each_pair's_order": {"agree": 1, "disagree": 0}}, "all methods": {"on_each_member's_sign": {"agree": 2, "disagree": 0}, "on_each_pair's_order": {"agree": 1, "disagree": 0}}, "HSE06-D3(BJ) against r²SCAN+rVV10": {"on_each_member's_sign": {"agree": 2, "disagree": 0}, "on_each_pair's_order": {"agree": 1, "disagree": 0}, "mean_difference": 0.305, "mean_absolute_difference_as_percent_of_the_mean_size": 17.9, "mean_absolute_difference_in_changes_between_members_as_percent_of_their_mean_size": 15.0}, "rev-vdW-DF2 against r²SCAN+rVV10": {"on_each_member's_sign": {"agree": 2, "disagree": 0}, "on_each_pair's_order": {"agree": 1, "disagree": 0}, "mean_difference": 0.48, "mean_absolute_difference_as_percent_of_the_mean_size": 28.2, "mean_absolute_difference_in_changes_between_members_as_percent_of_their_mean_size": 0.0}, "ωB97M-V against r²SCAN+rVV10": {"on_each_member's_sign": {"agree": 2, "disagree": 0}, "on_each_pair's_order": {"agree": 1, "disagree": 0}, "mean_difference": 0.205, "mean_absolute_difference_as_percent_of_the_mean_size": 12.1, "mean_absolute_difference_in_changes_between_members_as_percent_of_their_mean_size": 5.0}, "RPBE against r²SCAN+rVV10": {"on_each_member's_sign": {"agree": 2, "disagree": 0}, "on_each_pair's_order": {"agree": 1, "disagree": 0}, "mean_difference": 1.12, "mean_absolute_difference_as_percent_of_the_mean_size": 65.9, "mean_absolute_difference_in_changes_between_members_as_percent_of_their_mean_size": 30.0}}}, {"quantity": "the reaction energy, in eV", "methods_and_checks": ["Plane-wave PAW DFT on slabs in the DFT code, with no zero-point terms. A learned potential proposed the structures, r²SCAN+rVV10 converged them, and any other method is a single point on those. This sort of step hasn't been checked against measurements. Where 17 of our saddles' energies from the gas were set against experiments, mostly for small molecules on silicon and metals, r²SCAN+rVV10 was off by 0.38 eV on average (70% of their mean size), and too low in 16. On the same structures the error was 0.30 eV (55%) in rev-vdW-DF2, 0.28 eV (51%) in RPBE. RPBE has no dispersion term, so can put a state that dispersion binds, as it does a large adsorbed molecule, far too high. The methods' agreement is therefore also counted without it."], "members": [{"member": "Et", "note": "Its own record lists a doubt.", "r²SCAN+rVV10": -4.06, "HSE06-D3(BJ)": -3.95, "rev-vdW-DF2": -3.71, "RPBE": -2.96, "ωB97M-V": -4.25}, {"member": "Me", "note": "Its own record lists a doubt.", "r²SCAN+rVV10": -3.84, "HSE06-D3(BJ)": -3.78, "rev-vdW-DF2": -3.54, "RPBE": -2.79, "ωB97M-V": -4.05}], "agreement": {"margin": 0.03, "all methods but RPBE": {"on_each_member's_sign": {"agree": 2, "disagree": 0}, "on_each_pair's_order": {"agree": 1, "disagree": 0}}, "all methods": {"on_each_member's_sign": {"agree": 2, "disagree": 0}, "on_each_pair's_order": {"agree": 1, "disagree": 0}}, "HSE06-D3(BJ) against r²SCAN+rVV10": {"on_each_member's_sign": {"agree": 2, "disagree": 0}, "on_each_pair's_order": {"agree": 1, "disagree": 0}, "mean_difference": 0.085, "mean_absolute_difference_as_percent_of_the_mean_size": 2.2, "mean_absolute_difference_in_changes_between_members_as_percent_of_their_mean_size": 22.7}, "rev-vdW-DF2 against r²SCAN+rVV10": {"on_each_member's_sign": {"agree": 2, "disagree": 0}, "on_each_pair's_order": {"agree": 1, "disagree": 0}, "mean_difference": 0.325, "mean_absolute_difference_as_percent_of_the_mean_size": 8.2, "mean_absolute_difference_in_changes_between_members_as_percent_of_their_mean_size": 22.7}, "ωB97M-V against r²SCAN+rVV10": {"on_each_member's_sign": {"agree": 2, "disagree": 0}, "on_each_pair's_order": {"agree": 1, "disagree": 0}, "mean_difference": -0.2, "mean_absolute_difference_as_percent_of_the_mean_size": 5.1, "mean_absolute_difference_in_changes_between_members_as_percent_of_their_mean_size": 9.1}, "RPBE against r²SCAN+rVV10": {"on_each_member's_sign": {"agree": 2, "disagree": 0}, "on_each_pair's_order": {"agree": 1, "disagree": 0}, "mean_difference": 1.07, "mean_absolute_difference_as_percent_of_the_mean_size": 27.2, "mean_absolute_difference_in_changes_between_members_as_percent_of_their_mean_size": 22.7}}}]}